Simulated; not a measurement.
{"material": "amorphous La₅₆Al₄₄ oxide", "nominal_atomic_percent": {"Al": 17.6, "La": 22.4, "O": 60.0}, "how_its_cells_were_made": "The learned potential PET-MAD-S 1.6 cooled 6 melts of about 100 atoms (starting temperature 3500 to 4000 K) at 77 to 88 K/ps, with its pressure corrected to DFT's, to 45% of their starting temperature, and then to 300 K in a few ps. VASP, in r²SCAN+rVV10 without spin, then relaxed each glass's atoms and volume at 0 K. Springs kept the hot anions from pairing. So fast a quench leaves more disorder than a real glass has, and the composition may really crystallise or unmix.", "cell": "Number 5 of 6. One cell's values scatter about the glass's.", "atoms_in_the_cell": {"Al": 18, "La": 22, "O": 60}, "structure": {"method": "A learned potential's quench, last relaxed in r²SCAN+rVV10 by our DFT code.", "cubic_cell_side_angstrom": 11.275, "positions_angstrom": {"Al": [[5.69, 4.13, 9.93], [11.11, 3.57, 9.95], [4.95, 1.1, 10.67], [5.47, 1.49, 2.14], [7.19, 0.33, 6.53], [3.08, 1.24, 2.72], [10.48, 5.4, 0.6], [8.62, 10.99, 11.04], [10.74, 4.53, 7.29], [2.58, 9.07, 8.44], [5.63, 6.7, 0.65], [5.8, 6.34, 3.86], [4.69, 1.13, 7.4], [6.32, 9.93, 1.01], [3.52, 7.12, 4.82], [0.79, 10.63, 1.97], [10.35, 1.64, 5.99], [10.56, 1.32, 0.02]], "La": [[0.08, 8.59, 10.54], [6.33, 9.34, 8.79], [9.93, 10.53, 8.12], [7.9, 3.67, 1.26], [2.54, 3.89, 5.67], [0.73, 6.94, 2.86], [5.52, 10.1, 4.22], [0.89, 7.21, 6.53], [5.43, 5.74, 7.15], [9.4, 4.95, 4.53], [8.56, 7.71, 2.02], [8.85, 0.12, 3.12], [3.59, 9.09, 0.18], [1.8, 1.23, 8.69], [0.21, 3.11, 2.64], [0.99, 10.44, 5.12], [8.71, 6.23, 9.14], [8.09, 2.33, 8.86], [3.62, 4.55, 1.72], [2.27, 5.5, 9.66], [8.52, 8.11, 5.79], [6.38, 2.86, 4.73]], "O": [[0.41, 0.99, 1.33], [6.61, 0.23, 1.99], [2.23, 9.4, 6.79], [9.46, 8.45, 9.2], [5.43, 10.87, 6.83], [7.9, 10.02, 6.96], [2.12, 8.05, 4.41], [6.08, 2.47, 10.54], [9.92, 6.03, 6.82], [8.83, 1.29, 0.57], [7.01, 4.47, 8.81], [4.31, 4.64, 9.01], [1.15, 4.86, 7.51], [10.79, 9.95, 2.97], [1.59, 3.29, 9.86], [11.19, 5.46, 10.23], [10.67, 1.16, 4.35], [9.97, 4.98, 2.29], [1.46, 9.26, 1.09], [7.05, 7.33, 7.74], [5.21, 7.7, 4.89], [5.49, 10.72, 10.91], [8.69, 5.57, 0.12], [7.14, 0.55, 4.79], [6.35, 1.87, 7.2], [8.46, 2.96, 3.43], [9.8, 7.18, 3.95], [4.99, 9.38, 2.05], [4.04, 5.83, 3.64], [7.92, 11.23, 9.47], [6.43, 6.49, 2.25], [3.18, 6.28, 6.31], [7.01, 5.52, 4.88], [4.19, 1.04, 9.11], [8.12, 9.8, 0.92], [10.35, 10.76, 10.78], [4.78, 4.0, 5.8], [4.04, 1.4, 1.03], [4.14, 8.62, 9.08], [5.8, 5.02, 0.14], [1.53, 7.64, 8.82], [10.71, 1.75, 9.58], [5.8, 3.18, 2.38], [9.85, 3.97, 8.68], [1.86, 10.24, 9.56], [10.63, 7.21, 0.97], [10.51, 3.36, 6.03], [3.83, 6.73, 0.58], [2.12, 11.14, 3.05], [7.69, 9.2, 3.79], [10.61, 9.1, 6.26], [4.59, 1.09, 3.62], [3.17, 1.73, 6.75], [10.49, 3.31, 0.35], [1.35, 5.03, 1.4], [2.49, 2.84, 3.11], [0.76, 5.15, 4.42], [0.26, 0.69, 6.9], [8.85, 1.2, 6.86], [6.27, 8.19, 11.27]]}}, "density": {"method": "The volume that VASP's r²SCAN+rVV10 gave after the learned potential's quench.", "known_error": "It was 4% from the measured density (root mean square) in 45 oxide glasses and dense films.", "g_per_cm3": 5.21}, "thermal_conductivity": {"method": "Calculated by the harmonic theory of Allen and Feldman, in r²SCAN+rVV10 without spin, by our plane-wave PAW DFT code. That relaxed the cell's atoms again at its volume, to 0.003 eV/Å, and found its force constants by perturbation theory, at 500 eV and Γ. They were interpolated to 4×4×4 wavevectors, with the long-ranged forces of the Born charges. A mode's diffusivity sums its couplings to the others by the heat flux, and we gave that sum's delta function a Gaussian's standard deviation of 1.1 meV, which is four spacings of the lower half of the modes. The modes have Bose–Einstein statistics, and the structure is frozen at every temperature. Anharmonicity, the long free paths of sound waves, any electrons' heat and a film's interfaces are left out.", "known_error": "It usually reads low, and it failed its check on films. For about 55 bulk oxide glasses at room temperature, it gave a median 0.8 of the measured value, and 0.65 to 1.1 for eight in ten. About a quarter of those were measured as diffusivities, which we multiplied by our own heat capacities. For 19 oxide and nitride films the median was 0.8 too, but that range was 0.5 to 1.6, and it predicted the changes between one laboratory's films no better than assuming none. In–Zn and In–Ga–Zn oxides read 0.45 to 0.75, and no oxide of Hf or Zr could be checked. Other temperatures are nearly unchecked, and the cold values can be much lower still, as Si₃N₄'s was at 100 K.", "cautions": ["Some of these results are doubtful; see the notes after them."], "at_300_k_w_per_m_k": 0.749, "along_x_y_and_z_at_300_k_w_per_m_k": [0.746, 0.777, 0.725], "by_temperature_w_per_m_k": {"100 K": 0.384, "150 K": 0.529, "200 K": 0.63, "250 K": 0.7, "300 K": 0.749, "400 K": 0.81, "500 K": 0.844, "600 K": 0.864}, "notes_on_the_results": {"cautions": ["In this cell, some interpolated modes away from Γ are imaginary, and are left out."]}}, "dielectric_response": {"method": "Perturbation theory in r²SCAN+rVV10 by our DFT code, on a shifted 2×2×2 mesh, with the ions' part from the harmonic modes at Γ. One soft mode can dominate that part in a cell.", "known_error": "These weren't themselves checked against measurements. In 356 oxide cells both constants were a median 2% above those of a method in VASP, whose static constant erred by about 25% against measured oxides. That one was 1.6 to 1.8 times too high for five of nine films with much La or Zr, and only 0.4 to 0.6 of the four highest measured constants, those of Nb₂O₅, SrTa₂O₆, LaLuO₃ and a bismuth borate.", "electronic_dielectric_constant": 3.7, "static_dielectric_constant": 18.3, "mean_born_charges_e": {"Al": 2.66, "La": 4.02, "O": -2.27}}, "run_times": ["r²SCAN+rVV10 relaxation, perturbation theory with a field and Allen–Feldman sums in our DFT code (100 atoms): 545 s on 16 vCPUs (AMD EPYC)."]}